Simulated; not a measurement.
{"formula": "CaGa3(BO3)4", "space_group": "R32", "property": "magnetic ground state among collinear orders", "method": {"name": "r²SCAN", "program": "dft", "known_error": "On oxides and halides that come out as metals without a U in our tests, it told rightly whether a magnet has a net moment or is an antiferromagnet in 25 of 44, and gave moments to 32 of 38 that have no magnetic order. Its competing phases and elements may have used any of our builds. Put on one zero, their energies agreed within 0.13 meV per atom in nine of ten, but about one magnetic run in fifty ended in another state."}, "notes": ["The moments are spins alone, and a site's is that within a sphere whose radius is about 0.4 of its atom's shortest bond.", "A label such as O1 counts that element's sites, in the structure's order.", "Without a U, r²SCAN can turn an insulating oxide or halide with moments into a metal.", "r²SCAN can give a metal moments that are too large, or that the real one lacks, and can choose the wrong order."], "caution": "Some of these results are doubtful; see the notes after them.", "values": {"magnetic_order": "ferromagnetic", "kind_of_order_is_decided_in_this_method": false, "net_moment_μB_per_formula_unit": 1.0, "magnetisation_T": 0.06, "site_moments_μB": {"O1": 0.04, "O2": 0.07, "O3": 0.06}, "spin_polarisation_at_fermi_level_percent": -99, "whole_band_gap_of_the_insulating_spin_eV": 5.82, "list_of_orders": [{"order": "parallel spins", "energy_meV_per_magnetic_atom": 0}, {"order": "no moments", "energy_meV_per_magnetic_atom": 4.7}]}, "structure": {"cell": {"a": 9.446, "c": 7.543}, "sites": [["Ca", "3a", 0, 0, 0], ["Ga", "9d", 0.5528, 0, 0], ["B", "3b", 0, 0, 0.5], ["B", "9e", 0.4439, 0, 0.5], ["O", "9e", 0.5904, 0, 0.5], ["O", "9e", 0.8548, 0, 0.5], ["O", "18f", 0.0292, 0.2162, 0.1884]], "relaxed_in": "r²SCAN", "starting_structure": "a calculated one from the Alexandria database"}, "ground_state": {"method": "r²SCAN", "program": "dft", "energy_above_hull_meV_per_atom": 62}, "notes_on_the_results": {"notes": ["By their coarse meshes of k-points, the list's energies can be several meV off.", "The polarisation is averaged over about 0.1 eV, and is negative since it favours the minority spin.", "The magnetic order is undecided, since a rougher run with opposed spins, which are slight within the atomic spheres, ended near or below parallel spins and wasn't followed up. The values are for the lowest of the other states.", "No state is clearly lower than this one, of those found from seven collinear starts. The list's distances and energies, per O, are from rougher runs with fewer k-points, on the structure relaxed from parallel spins. With the full k-points, and relaxed only where that promised a gain, the best other state lies 4.6 meV per O higher. One rougher run, whose opposed spins are slight within the atomic spheres, ended 0.2 meV per O above parallel spins, and isn't counted among the other states. So parallel spins may lead by less or not at all.", "The ground state's Fermi level lies about 0.2 eV below a gap of about 5.4 eV, with 1 hole between them for every 20 atoms. A functional without exact exchange, or a high symmetry, can spread out a carrier that the real crystal traps. It is a half-metal, with its gap in the majority spin."]}}